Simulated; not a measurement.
{"formula": "SrRhAl9", "space_group": "P6_3/mmc", "property": "relaxed structure and formation energy", "method": {"name": "r²SCAN", "program": "dft", "known_error": "On alloys and other crystals with few anions or none in our tests, it missed measured formation enthalpies by 0.05 eV per atom and volumes by 1.5% on average. Its competing phases and elements may have used one too. Put on one zero, their energies agreed within 0.13 meV per atom in nine of ten, but about one magnetic run in fifty ended in another state."}, "notes": ["A learned potential took the relaxation's first steps, and DFT finished it. No distortion of lower symmetry was looked for, except any that an order of spins or orbitals brings, so the crystal may be unstable against one.", "The hull is built from a list of measured and predicted phases of these elements, in the same method. Most of those were relaxed by a learned potential and then loosely by DFT, which in a few left the potential's cell as it was.", "In our tests the cohesive energies of 22 transition metals missed by 0.4 eV per atom on average, and a compound carries its elements' errors in proportion.", "The states at the Fermi level are averaged over about 0.1 eV.", "A label such as Al1 counts that element's sites, in the structure's order.", "The formation energy is relative to fcc Sr (ferromagnetic in r²SCAN, unlike the real metal; the moments lower that metal by about 8 meV per Sr atom), fcc Rh and fcc Al.", "Our list of phases has no other structure of this formula, so none was compared."], "values": {"formation_energy_eV_per_atom": -0.377, "energy_above_hull_meV_per_atom": 4, "cohesive_energy_eV_per_atom": 3.97, "band_gap_eV": 0.0, "states_at_fermi_level_per_eV_per_atom": 0.36, "unenhanced_sommerfeld_coefficient_mJ_per_K2_per_mol_of_atoms": 0.85, "density_g_per_cm3": 3.54, "volume_Å3_per_atom": 18.49, "magnetic_order": "none", "dimensions_of_bonding": 3, "is_polar": false, "nearest_neighbours_Å": {"Rh–Al": 2.53, "Sr–Al": 3.36}, "neighbours": {"Sr": "18 Al (6 at 3.36, 6 at 3.49 and 6 at 3.79 Å)", "Rh": "9 Al (3 at 2.53 and 6 at 2.54 Å) [tricapped trigonal prism]", "Al1": "1 Rh at 2.53 Å, 10 Al (4 at 2.77, 4 at 2.96 and 2 at 3.18 Å) and 2 Sr at 3.79 Å", "Al2": "1 Rh at 2.54 Å, 8 Al at 2.74 to 2.96 Å and 2 Sr at 3.36 and 3.49 Å"}, "lowest_mixture_of_other_formulas": [{"formula": "SrRh2Al10", "space_group": "Cmcm", "share_of_atoms": 0.591, "formation_energy_eV_per_atom": -0.545, "structure_is_from": "Alexandria"}, {"formula": "SrAl4", "space_group": "I4/mmm", "share_of_atoms": 0.227, "formation_energy_eV_per_atom": -0.26, "structure_is_from": "the Materials Project"}, {"formula": "Al", "share_of_atoms": 0.182}], "energy_above_that_mixture_meV_per_atom": 4}, "structure": {"cell": {"a": 7.553, "c": 8.232}, "sites": [["Sr", "2b", 0, 0, 0.25], ["Rh", "2c", "1/3", "2/3", 0.25], ["Al", "6h", 0.5264, 0.0528, 0.25], ["Al", "12k", 0.2091, 0.4182, 0.0123]], "relaxed_in": "r²SCAN", "before_relaxation": {"source": "a guess, made by putting other elements into another crystal's structure, and relaxing or resizing it with learned potentials", "space_group": "P6_3/mmc", "cell": {"a": 7.491, "c": 8.3}, "sites": [["Sr", "2b", 0, 0, 0.25], ["Rh", "2c", "1/3", "2/3", 0.25], ["Al", "6h", 0.5294, 0.0588, 0.25], ["Al", "12k", 0.2093, 0.4186, 0.0155]]}}, "notes_on_the_results": {"notes": ["The relaxed crystal is itself among the listed phases, one built by analogy with a form of CaNiAl₉.", "No moments survive from a start with parallel spins."]}, "run_times": {"relaxation_and_ground_state": ["The learned potential PET-MAD, first guess at the structure, which DFT may not use (22 atoms): 12 s on 4 vCPUs (Intel Xeon).", "r²SCAN single point, 2 runs (22 atoms): 10 s (5×5×5 k-mesh, light settings) and 17 s (3×3×3 k-mesh, spin-polarised) on 4 vCPUs (AMD EPYC).", "r²SCAN single point, 2 runs (22 atoms): 6 s (5×5×5 k-mesh, spin-polarised, light settings) and 9 s (294 k-points) on 16 vCPUs (AMD EPYC).", "r²SCAN relaxation, 2 runs (22 atoms): 9 s (5×5×5 k-mesh, 6 steps) and 17 s (294 k-points, 3 steps) on 16 vCPUs (AMD EPYC).", "r²SCAN single point with band energies (22 atoms, 135 k-points, bands at 72 k-points): 13 s on 16 vCPUs (AMD EPYC).", "Together these used 17 vCPU-minutes."]}}